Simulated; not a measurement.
{"material": "P-3m1 PtSe₂(0001) on Fm-3m BaF₂(111)", "family": "metals on semiconductors and insulators", "design": {"substrate": "BaF2", "film": "PtSe2", "fit": 1}, "method": "One abrupt interface between two stoichiometric slabs in vacuum, at 0 K, with the film strained to the substrate. Indices are on the axes of each space group's standard setting. Each crystal was relaxed beforehand in r²SCAN+rVV10 in VASP. The learned potential PET-MAD ranked its faces and endings, and with D3 chose the arrangement, and but for magnetic metals and some other magnets set the film's thinning and inner displacements and each slab's far face, which DFT holds as they are. r²SCAN+rVV10 in our DFT code (PAW, 480 eV, dipole correction) relaxed up to 6 Å on each side of the interface, and the same atoms of each slab alone, for up to three pairs of endings. The values are those of the pair with the highest work of separation less the cost of its two cuts, which is the potential's less what the bare slabs gain in DFT. Band edges are those of the unstrained bulk crystals in HSE06, plus any spin–orbit shift from r²SCAN in VASP, lined up by the atoms' potentials in each slab's middle, and followed to the interface along any field there.", "check_against_measurements": {"summary": "The barriers were compared with published measurements on 249 pairs, whatever face was measured and with a pair's two barriers related by its measured gap, and were 0.45 eV off for electrons and 0.53 for holes (root mean square), with the largest misses on wide gaps. Their differences between two substrates under one metal beat predicting none, though for electrons only narrowly without the gaps of over 5 eV, but those between two metals on one substrate didn't: they were 0.44 eV off against 0.38, though 70% of those measured at 0.2 eV or more had the right sign. The works were compared with those of 62 pairs, mostly from liquid drops on ceramics or glass and then raised by 28% (the median by which the solid metals' calculated surface energies exceed their liquids' measured surface tensions), and were 0.76 J/m² too high on average, most of all on nitrides, SiC and diamond, and their differences were worse than predicting none (1.04 against 0.54 J/m²). The dipole is unchecked. Where two metals' barriers were calculated to differ by 0.65 eV or more, the measured difference was typically a third of that, so a ranking of metals is the calculation's, and may not hold in real contacts. The 25 electron barriers that were calculated at 0.6 eV or less, with 1.5 eV or more for holes, were 0.5 eV too low on average. About a fifth of the library was added after this comparison: most of its magnets, ordered alloys and semimetals, every crystal of over 24 atoms, and those with Pr, Nd or a noble gas. Eleven electron barriers with those metals, seven of them Cr's, were then 0.77 eV off, or 0.43 without Cr on BN, which was 2.2 eV too low. Three more were stopped unfinished.", "properties": {"electron barrier": {"bar": "missed, with an error in a change of substrate of 0.63 eV, against a bar of 0.40 and 1.31 for predicting no change", "least_change_taken_as_resolved": "0.65 eV"}, "hole barrier": {"bar": "missed, with an error in a change of substrate of 0.80 eV, against a bar of 0.40 and 1.71 for predicting no change", "least_change_taken_as_resolved": "0.8 eV"}}, "failed": {"a barrier's change between two metals on one substrate": "an error of 0.44 eV, against a bar of 0.40 and 0.38 for predicting no change", "work of separation": "an error in a change of 1.04 J/m², against a bar of 0.45 and 0.54 for predicting no change"}}, "known_limit": "Against measurements of liquid metals on crystals with a gap, this method's works of separation did worse than predicting no change. They are those of ideal, clean faces, and can be many times the measured ones, above all on diamond, SiC and nitrides. Our DFT code often warns that a k-mesh, which is shifted off Γ, lacks the crystal's symmetry. For 107 bulk crystals with that warning, the HSE06 gaps were within 0.1 eV of VASP's. Its effect on the slabs is untested.", "warnings": ["Nothing tests how far the two crystals would react in time, or whether this interface could be grown. Other faces, endings or oxygen contents can give very different values."], "caution": "Some of these results are doubtful; see the notes after them.", "substrate": {"formula": "BaF2", "space_group": "Fm-3m", "lattice_lengths_A": [6.155, 6.155, 6.155], "face": "(111)", "cells_in_the_ending": 1, "outer_planes_before_relaxing": "F, Ba at 0.9 Å, F at 1.8 Å", "on_the_relaxed_bare_face": "each element's outermost atom lies at a depth of 0.0 Å for F and 0.8 Å for Ba", "hse06_gap_eV": 8.84, "r2scan_rvv10_gap_without_spin_orbit_coupling_eV": 7.31, "spin_orbit_coupling_included": true, "bare_ionisation_energy_eV": 8.91, "bare_electron_affinity_eV": 0.08}, "film": {"formula": "PtSe2", "space_group": "P-3m1", "lattice_lengths_A": [3.73, 3.73, 5.346], "face": "(0001)", "cells_in_the_ending": 1, "outer_planes_before_relaxing": "Se, Pt at 1.3 Å, Se at 2.6 Å", "on_the_relaxed_bare_face": "each element's outermost atom lies at a depth of 0.0 Å for Se and 1.3 Å for Pt", "note": "The lattice lengths are the unstrained crystal's, and the bare levels the strained film's.", "bare_work_function_eV": 4.97}, "fit": "4 cells of PtSe₂(0001) on 3 of BaF₂(111), with [2-1-10] along [1-21], in 49.2 Å² and 90 atoms; the film is strained by +1.1% and +1.1% in the plane and −1.5% along its normal", "values": {"electron_barrier_eV": 4.59, "hole_barrier_eV": 4.24, "work_of_separation_J_per_m2": 0.25, "shortest_distance_across_A": 3.07, "interface_dipole_eV": 0.3}, "standard_errors": {"electron_barrier_eV": 0.14, "hole_barrier_eV": 0.14, "interface_dipole_eV": 0.14}, "definitions": {"electron_barrier_eV": "The substrate's conduction edge less the Fermi level.", "hole_barrier_eV": "The Fermi level less the substrate's valence edge.", "work_of_separation_J_per_m2": "The energy to part the interface into two relaxed slabs, with the film still strained.", "shortest_distance_across_A": "The shortest distance between an atom of the substrate and one of the film.", "interface_dipole_eV": "How far joining raises the film's levels against the substrate's, from where a common vacuum level puts them.", "standard_errors": "Rough allowances for tied endings, a field in a slab, charge in r²SCAN's bands or a semimetal's gap on the k-mesh. They aren't statistical, and leave out the method's own error."}, "search": ["the learned potential PET-MAD, with D3's dispersion, relaxed 32 placings, and has a work of separation of 0.28 J/m² for this one", "BaF₂ ends, before relaxing and in one cell of its face, in F, Ba at 0.9 Å, F at 1.8 Å", "PtSe₂ ends, before relaxing and in one cell of its face, in Se, Pt at 1.3 Å, Se at 2.6 Å"], "other_endings": [], "bonding": "shortest distance across 3.07 Å (Se–F, the film's atom first); contacts within 1.17 times their covalent radii and 0.7 Å of both atoms' shortest: Se–Ba 2.0 per nm² at 3.63 Å", "structure": {"cell_A": [[0.0, 7.539, 0.0], [-6.529, -3.769, 0.0], [0.0, 0.0, 50.4]], "symbols": "F Ba F F Ba F F Ba F F Ba F F Ba F F Ba F F Ba F F Ba F F Ba F F Ba F F Ba F F Ba F F Ba F F Ba F F Ba F F Ba F F Ba F F Ba F Se Pt Se Se Pt Se Se Pt Se Se Pt Se Se Pt Se Se Pt Se Se Pt Se Se Pt Se Se Pt Se Se Pt Se Se Pt Se Se Pt Se", "substrate_atoms": 54, "positions_from_the_learned_potential_A": [[-4.35, -0.0, 7.6], [-2.18, 1.25, 8.43], [-4.35, 2.51, 9.34], [-2.18, 1.26, 11.07], [-4.36, 2.51, 11.98], [-4.35, 0.0, 12.88], [-4.35, 2.51, 14.66], [-4.35, 0.0, 15.55], [-2.18, 1.26, 16.44], [-4.35, 0.0, 18.21], [-2.18, 1.26, 19.1], [-4.35, 2.51, 19.99], [-2.18, 1.26, 21.77], [-4.36, 2.51, 22.67], [-4.35, -0.0, 23.59], [-4.37, 2.51, 25.31], [-4.35, 0.0, 26.23], [-2.18, 1.29, 27.01], [-6.53, 3.77, 7.6], [-4.36, 5.02, 8.43], [-0.0, 2.51, 9.34], [-4.35, -2.51, 11.07], [-0.0, 2.51, 11.98], [0.0, 0.0, 12.88], [-6.53, -1.26, 14.66], [0.0, 0.0, 15.55], [-4.35, -2.51, 16.44], [0.0, 0.0, 18.21], [-4.35, 5.03, 19.1], [-6.53, -1.26, 19.99], [-4.35, 5.03, 21.77], [-6.52, -1.26, 22.67], [-6.53, 3.77, 23.59], [-6.5, -1.26, 25.31], [-6.52, 3.77, 26.26], [-4.32, 5.01, 27.01], [-2.18, 3.77, 7.6], [-0.0, 5.02, 8.43], [-2.18, 6.28, 9.34], [-6.53, 1.26, 11.07], [-2.18, -1.26, 11.98], [-2.18, 3.77, 12.88], [-2.18, 6.28, 14.66], [-2.18, 3.77, 15.55], [-6.53, 1.26, 16.44], [-2.18, 3.77, 18.21], [-6.53, 1.26, 19.1], [-2.18, 6.28, 19.99], [-6.53, 1.26, 21.77], [-2.18, -1.25, 22.67], [-2.18, 3.77, 23.55], [-2.17, -1.23, 25.31], [-2.17, 3.77, 26.18], [-0.02, 5.01, 27.02], [-1.04, 5.68, 42.8], [-3.21, 5.68, 41.51], [-2.13, 0.02, 40.25], [-1.04, 5.68, 37.57], [-3.22, -1.86, 36.29], [-2.13, 0.03, 35.0], [-1.04, 5.68, 32.34], [-3.22, 5.68, 31.07], [-2.14, 0.0, 29.79], [-1.04, 1.91, 42.8], [-3.21, 1.91, 41.51], [-2.13, 3.79, 40.25], [-1.04, 1.91, 37.57], [-3.22, 1.91, 36.29], [-2.13, 3.8, 35.0], [-1.03, 1.9, 32.34], [-3.22, 1.91, 31.07], [-2.13, 3.79, 29.8], [-4.3, 3.79, 42.8], [-6.48, 3.79, 41.51], [-5.39, -1.86, 40.25], [-4.3, 3.8, 37.57], [-6.48, -3.74, 36.29], [-5.39, -1.86, 35.0], [-4.32, 3.78, 32.34], [-6.48, 3.79, 31.06], [-5.41, -1.84, 29.79], [-4.3, 0.02, 42.8], [-6.48, 0.02, 41.51], [-5.39, 1.91, 40.25], [-4.3, 0.03, 37.57], [-6.48, 0.03, 36.29], [-5.39, 1.91, 35.0], [-4.31, 0.02, 32.34], [-6.48, 0.02, 31.07], [-5.37, 1.9, 29.79]], "relaxed_positions_A": [[-4.35, -0.0, 7.6], [-2.18, 1.25, 8.43], [-4.35, 2.51, 9.34], [-2.18, 1.26, 11.07], [-4.36, 2.51, 11.98], [-4.35, 0.0, 12.88], [-4.35, 2.51, 14.66], [-4.35, 0.0, 15.55], [-2.18, 1.26, 16.44], [-4.35, 0.0, 18.21], [-2.18, 1.26, 19.1], [-4.35, 2.51, 19.99], [-2.18, 1.26, 21.77], [-4.36, 2.51, 22.66], [-4.35, 0.0, 23.58], [-4.37, 2.5, 25.3], [-4.35, 0.0, 26.22], [-2.17, 1.29, 27.0], [-6.53, 3.77, 7.6], [-4.36, 5.02, 8.43], [-0.0, 2.51, 9.34], [-4.35, -2.51, 11.07], [-0.0, 2.51, 11.98], [0.0, 0.0, 12.88], [-6.53, -1.26, 14.66], [0.0, 0.0, 15.55], [-4.35, -2.51, 16.44], [0.0, 0.0, 18.21], [-4.35, 5.03, 19.1], [-6.53, -1.26, 19.99], [-4.35, 5.03, 21.77], [-6.52, -1.26, 22.66], [-6.53, 3.77, 23.59], [-6.51, -1.27, 25.31], [-6.53, 3.77, 26.23], [-4.32, 5.01, 27.0], [-2.18, 3.77, 7.6], [-0.0, 5.02, 8.43], [-2.18, 6.28, 9.34], [-6.53, 1.26, 11.07], [-2.18, -1.26, 11.98], [-2.18, 3.77, 12.88], [-2.18, 6.28, 14.66], [-2.18, 3.77, 15.55], [-6.53, 1.26, 16.44], [-2.18, 3.77, 18.21], [-6.53, 1.26, 19.1], [-2.18, 6.28, 19.99], [-6.53, 1.26, 21.77], [-2.18, -1.25, 22.66], [-2.18, 3.77, 23.55], [-2.17, -1.23, 25.31], [-2.17, 3.77, 26.17], [-0.03, 5.01, 27.01], [-1.04, 5.67, 42.78], [-3.22, 5.67, 41.49], [-2.13, 0.01, 40.23], [-1.05, 5.68, 37.55], [-3.22, -1.86, 36.27], [-2.13, 0.02, 34.98], [-1.05, 5.69, 32.34], [-3.22, 5.67, 31.08], [-2.14, 0.0, 29.78], [-1.04, 1.9, 42.78], [-3.22, 1.9, 41.49], [-2.13, 3.78, 40.23], [-1.05, 1.91, 37.55], [-3.22, 1.91, 36.27], [-2.13, 3.79, 34.98], [-1.03, 1.91, 32.34], [-3.22, 1.9, 31.08], [-2.13, 3.79, 29.8], [-4.31, 3.78, 42.78], [-6.48, 3.78, 41.49], [-5.39, -1.87, 40.23], [-4.31, 3.79, 37.55], [-6.49, -3.75, 36.27], [-5.4, -1.86, 34.98], [-4.31, 3.78, 32.34], [-6.48, 3.79, 31.07], [-5.41, -1.84, 29.78], [-4.31, 0.01, 42.78], [-6.48, 0.02, 41.49], [-5.39, 1.9, 40.23], [-4.31, 0.02, 37.55], [-6.49, 0.02, 36.27], [-5.4, 1.9, 34.98], [-4.31, 0.02, 32.34], [-6.48, 0.03, 31.08], [-5.37, 1.91, 29.78]], "largest_force_eV_per_A": 0.042}, "notes_on_the_results": {"warnings": ["PtSe₂ has few states at its Fermi level, which its faces, strain or doping can therefore move, and it's calculated without spin–orbit coupling. On this k-mesh its slab shows a gap of 0.27 eV, within which that level is unsure, and the standard errors allow half of it.", "The calculated cell of PtSe₂ differs in shape from its measured one by over 5%, so the fit and the strains may not be the real crystal's."]}, "run_times": ["structure search with the learned potential PET-MAD and D3 (90 atoms): 125 s on 16 vCPUs (AMD EPYC).", "r²SCAN+rVV10 potentials and edges of a bulk crystal in our DFT code (3 atoms): 10 s on 16 vCPUs (AMD EPYC).", "HSE06 band edges of a bulk crystal in our DFT code (3 atoms): 6 s on 16 vCPUs (AMD EPYC).", "r²SCAN+rVV10 relaxation of a slab in our DFT code, 3 runs (36 to 90 atoms): 25 to 372 s each on 16 vCPUs (AMD EPYC).", "r²SCAN+rVV10 single point of a slab in our DFT code (90 atoms): 1,450 s on 60 vCPUs (Intel Xeon).", "r²SCAN+rVV10 single point of a slab in our DFT code, 2 runs (36 to 54 atoms): 111 to 230 s each on 16 vCPUs (AMD EPYC, Intel Xeon)."]}